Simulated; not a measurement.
{"formula": "SrPtCuGa2", "space_group": "P4/nmm", "property": "surface energy and work function", "of": {"face": "(0 0 1)", "terminations": ["half a plane of Sr, with Pt at 1.22 Å beneath it as cut", "half a plane of Sr, with Ga at 1.31 Å beneath it as cut"]}, "method": {"name": "r²SCAN on a slab", "program": "dft", "known_error": "In our r²SCAN tests, work functions were 0.2 eV too low on average and up to 0.7 (37 faces of 16 crystals), and five elements' mean surface energies within 21% of measurement; compounds' are untested."}, "notes": ["The surface stress is rough: in our test on one face of a metal, it went from 0.8 to 1.9 N/m with the mesh and the thickness.", "The cut leaves half of one plane on each side, and a face that ends in a whole plane can have very different values.", "The cut breaks 23.0 Sr–Ga (3.35 to 3.52 Å), 10.2 Sr–Cu (3.28 Å), 10.2 Sr–Pt (3.36 Å) and 5.1 Pt–Ga (2.53 Å) bonds per nm², for the two new faces together.", "The slab's two sides differ, so its energy and stress are their means, and any pair of numbers is in the order of the terminations.", "The slab is bare and stoichiometric. A learned potential (PET-OMat) chose its cut and starting positions, from which r²SCAN relaxed it, with its middle held. A reconstruction may have been missed, and no other thickness was tried.", "The values leave out spin–orbit coupling."], "structure": {"origin_choice": 2, "cell": {"a": 4.428, "c": 9.862}, "sites": [["Sr", "2c", 0.25, 0.25, 0.2447], ["Pt", "2c", 0.25, 0.25, 0.6319], ["Cu", "2a", 0.75, 0.25, 0], ["Ga", "2b", 0.75, 0.25, 0.5], ["Ga", "2c", 0.25, 0.25, 0.8879]], "relaxed_in": "r²SCAN", "starting_structure": "a calculated one from the Open Quantum Materials Database", "slab": {"atoms": 40, "thickness_A": 19.7, "surface_cell": {"a": 4.43, "b": 8.86, "gamma": 90.0}}}, "values": {"mean_surface_energy_J_per_m2": 1.13, "work_function_eV": [2.56, 2.26], "mean_tensile_surface_stress_averaged_over_directions_N_per_m": 0.7, "outer_atoms_move_out_from_slab_middle_A": [{"Sr": -0.14}, {"Sr": -0.2}]}, "ground_state": {"method": "r²SCAN", "program": "dft", "energy_above_hull_meV_per_atom": 17, "magnetic_order": "none"}, "notes_on_the_results": {"notes": ["Another cut of this face gives 1.03 J/m², as the mean of its two sides."]}, "run_times": {"this_property": ["The learned potential PET-OMat, first guess at the structure, which DFT may not use (10 atoms): 11 s on 4 vCPUs (AMD EPYC).", "The learned potential PET-OMat, screening and relaxations of candidate slabs, 3 runs (at most 112 atoms): from 48 s (1 face) to 5.9 min (13 faces) on 16 vCPUs (AMD EPYC), summing to 7.5 min.", "r²SCAN relaxation in a fixed cell, 4 runs (cell with vacuum): from 32 s (30 atoms, 36 k-points, 5 steps) to 3.3 min (40 atoms, 45 k-points, 5 steps) on 16 vCPUs, summing to 6.2 min.", "r²SCAN single point, 8 runs: from 16 s (10 atoms, 1,170 k-points) to 1.9 min (40 atoms, 52 k-points, cell with vacuum) on 16 vCPUs, summing to 6.2 min.", "Together these used 5.3 vCPU-hours.", "These runs were for 4 cuts of its faces together."]}}